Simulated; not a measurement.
{"formula": "Li2SrYF8", "space_group": "I-4", "property": "relaxed structure and formation energy", "method": {"name": "r²SCAN", "program": "dft", "known_error": "On oxides and halides in our tests, it missed measured formation enthalpies by 0.07 eV per atom and volumes by 1% on average. Its competing phases and elements may have used any of our builds. Put on one zero, their energies agreed within 0.13 meV per atom in nine of ten, but about one magnetic run in fifty ended in another state."}, "notes": ["A learned potential took the relaxation's first steps, and DFT finished it. No distortion of lower symmetry was looked for, except any that an order of spins or orbitals brings, so the crystal may be unstable against one.", "The hull is built from a list of measured and predicted phases of these elements, in the same method. Most of those were relaxed by a learned potential and then loosely by DFT, which in a few left the potential's cell as it was.", "In our tests the cohesive energies of 22 transition metals missed by 0.4 eV per atom on average, and a compound carries its elements' errors in proportion.", "The states at the Fermi level are averaged over about 0.1 eV.", "A label such as Li1 counts that element's sites, in the structure's order.", "The formation energy is relative to bcc Li, fcc Sr (ferromagnetic in r²SCAN, unlike the real metal; the moments lower that metal by about 8 meV per Sr atom), hcp Y (ferromagnetic in r²SCAN, unlike the real metal; the moments lower that metal by about 40 meV per Y atom) and F₂ molecules.", "Our list of phases has no other structure of this formula, so none was compared.", "r²SCAN can give a metal moments that are too large, or that the real one lacks, and can choose the wrong order."], "caution": "Some of these results are doubtful; see the notes after them.", "values": {"formation_energy_eV_per_atom": -3.538, "energy_above_hull_meV_per_atom": 92, "cohesive_energy_eV_per_atom": 4.88, "band_gap_eV": 0.0, "states_at_fermi_level_per_eV_per_atom": 0.85, "unenhanced_sommerfeld_coefficient_mJ_per_K2_per_mol_of_atoms": 2.01, "density_g_per_cm3": 3.67, "volume_Å3_per_atom": 12.91, "magnetic_order": "ferromagnetic", "kind_of_order_is_decided_in_this_method": false, "net_moment_μB_per_formula_unit": 1.0, "dimensions_of_bonding": 3, "is_polar": false, "nearest_neighbours_Å": {"Li–F": 1.87, "Y–F": 2.25, "Sr–F": 2.47}, "neighbours": {"Li1": "4 F at 1.87 Å [LiF₄ tetrahedron, angles 106 to 116°]", "Li2": "4 F at 1.87 Å [LiF₄, with angles of 101 and 129°]", "Sr": "8 F (4 at 2.47 and 4 at 2.49 Å) [SrF₈ triangular dodecahedron]", "Y": "8 F (4 at 2.25 and 4 at 2.29 Å) [YF₈ triangular dodecahedron]", "F1": "1 Li at 1.87 Å, 1 Y at 2.29 Å and 1 Sr at 2.47 Å", "F2": "1 Li at 1.87 Å, 1 Y at 2.25 Å and 1 Sr at 2.49 Å"}, "shortest_distances_of_other_pairs_Å": {"Li–Sr": 3.7, "Li–Y": 3.7, "Li–Li": 3.86, "Sr–Y": 3.86}, "lowest_mixture_of_other_formulas": [{"formula": "Sr4Y3F17", "space_group": "P1", "share_of_atoms": 0.5, "formation_energy_eV_per_atom": -4.388, "structure_is_by_analogy": true}, {"formula": "LiF", "space_group": "Fm-3m", "share_of_atoms": 0.292, "formation_energy_eV_per_atom": -3.171, "structure_is_from": "the Materials Project"}, {"formula": "LiYF4", "space_group": "I4_1/a", "share_of_atoms": 0.125, "formation_energy_eV_per_atom": -4.058, "structure_is_from": "the Materials Project"}, {"formula": "F2", "space_group": "C2/c", "share_of_atoms": 0.083, "formation_energy_eV_per_atom": -0.048, "structure_is_from": "the Materials Project"}], "energy_above_that_mixture_meV_per_atom": 92}, "structure": {"cell": {"a": 5.226, "c": 11.35}, "sites": [["Li", "2a", 0, 0, 0], ["Li", "2c", 0, 0.5, 0.25], ["Sr", "2b", 0, 0, 0.5], ["Y", "2d", 0, 0.5, 0.75], ["F", "8g", 0.1306, 0.2744, 0.9122], ["F", "8g", 0.1634, 0.779, 0.321]], "relaxed_in": "r²SCAN", "before_relaxation": {"source": "a calculated one from the Alexandria database", "space_group": "I-4", "cell": {"a": 5.351, "c": 11.379}, "sites": [["Li", "2a", 0, 0, 0], ["Li", "2c", 0, 0.5, 0.25], ["Sr", "2b", 0, 0, 0.5], ["Y", "2d", 0, 0.5, 0.75], ["F", "8g", 0.1338, 0.2777, 0.913], ["F", "8g", 0.1682, 0.7795, 0.3206]]}}, "notes_on_the_results": {"notes": ["Through its 4 F, each Li shares corners with 4 Sr and 4 Y. Through its 8 F, Sr shares edges with 4 Y, and corners with 8 Li. Through its 8 F, Y shares edges with 4 Sr, and corners with 8 Li.", "The magnetic order is undecided, since a rougher run with opposed spins, which are slight within the atomic spheres, ended near or below parallel spins and wasn't followed up.", "Its Fermi level lies less than 0.1 eV below a gap of about 8.5 eV, with 1 hole between them for every 12 atoms. The crystal's carriers and moments are those of holes in its anions' p bands. A functional without exact exchange spreads such holes too far, and so can a hybrid on the same symmetric structure. A real crystal would probably trap them, on single anions or in bonds between two, and not be a magnetic metal."]}, "run_times": {"relaxation_and_ground_state": ["The learned potential PET-MAD, first guess at the structure, which DFT may not use (12 atoms): 10 s on 4 vCPUs (AMD EPYC).", "r²SCAN single point, 7 runs (12 atoms): from 14 s (128 k-points, light settings) to 29 s (128 k-points, spin-polarised, light settings) on 4 vCPUs (Intel Xeon), summing to 2.3 min.", "r²SCAN single point, 5 runs: from 6 s (12 atoms, 600 k-points) to 28 s (12 atoms, 128 k-points, spin-polarised, light settings) on 16 vCPUs, summing to 72 s.", "r²SCAN relaxation (12 atoms, 245 k-points, spin-polarised, 6 steps): 15 s on 16 vCPUs (Intel Xeon).", "r²SCAN single point with band energies, 2 runs (12 atoms, 600 k-points, spin-polarised): 18 s (bands at 3 k-points) and 57 s (bands at 231 k-points) on 16 vCPUs (Intel Xeon).", "Together these used 53 vCPU-minutes."]}}